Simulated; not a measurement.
{"formula": "MgPd7As2", "space_group": "I4/mmm", "property": "phonon-limited electrical resistivity", "method": {"name": "Harmonic phonons and their coupling to the electrons by linear response in r²SCAN, without spin–orbit coupling, and then the Boltzmann equation, whose result our own script scales to the converged plasma energy", "program": "dft", "known_error": "In our tests it gave 0.35 to 1.6 times the measured resistivities of 37 compounds, and typically 0.85 times."}, "notes": ["The mesh of phonons stands for a supercell 12 Å wide. The electrons' smearing of 0.4 eV, with which the phonons were calculated, can hide a weak charge-density wave. For the sums over the Fermi surface, the phonons and their coupling were interpolated onto a much denser mesh.", "The resistivity that is given without an axis is the inverse of the conductivity's mean over directions, the mean free path is a mean too, and the plasma energy a root mean square.", "In our tests on 20 superconductors, λ in r²SCAN was typically 1.5 times the value inferred from experiment."], "values": {"resistivity_300K_microohm_cm": 14, "resistivity_by_axis_300K_microohm_cm": {"a": 15, "c": 12}, "resistivity_rise_300K_percent_per_K": 0.35, "resistivity_77K_microohm_cm": 2.5, "resistivity_of_8nm_wire_along_best_of_three_axes_300K_microohm_cm": 33, "current_weighted_mean_free_path_300K_nm": 16, "drude_lifetime_300K_fs": 21, "electronic_thermal_conductivity_by_wiedemann_franz_300K_W_per_m_K": 53, "plasma_energy_eV": 4.2, "plasma_energy_by_axis_eV": {"a": 4.0, "c": 4.4}, "root_mean_square_fermi_speed_1e6_m_per_s": 0.6, "states_of_both_spins_at_fermi_level_per_eV_per_atom": 0.29, "electron_phonon_coupling_lambda": 0.23, "transport_electron_phonon_coupling": 0.22, "phonon_energy_below_which_half_of_the_transport_coupling_lies_meV": 12, "phonon_energy_below_which_half_of_the_resistivity_at_77K_lies_meV": 11}, "structure": {"cell": {"a": 4.004, "c": 20.066}, "sites": [["Mg", "2a", 0, 0, 0], ["Pd", "2b", 0, 0, 0.5], ["Pd", "4d", 0, 0.5, 0.25], ["Pd", "8g", 0, 0.5, 0.0986], ["As", "4e", 0, 0, 0.3302]], "relaxed_in": "r²SCAN", "starting_structure": "a calculated one from the Alexandria database"}, "ground_state": {"method": "r²SCAN", "program": "dft", "energy_above_hull_meV_per_atom": 13, "magnetic_order": "none"}, "notes_on_the_results": {"notes": ["In μΩ cm, the resistivity is 1207 times the transport coupling, λ_tr, over the square of the plasma energy in eV, times 0.97 for how fully 300 K excites the phonons, and times 0.94 for the rest: the current favours the states that scatter least, and the bands change within kT of the Fermi level. The rise with temperature and the value at 77 K are by Ziman's formula, which at 77 K lay 10 to 80% above the full Boltzmann equation in our tests.", "The wire is a square one along c, the best of three directions at right angles, whose walls scatter every electron diffusely. Wires in other directions may differ: in our two tests on cubic metals, they gave up to 7% more in NiAl, and about twice as much in ReO₃.", "The mean free path isn't scaled to the converged plasma energy, and its convergence with the mesh for the Fermi surface wasn't checked. With an eighth of the points on the mesh for the Fermi surface, the resistivity comes out within 1%, and the wire's differs by under 1%. The density of states on the mesh for the Fermi surface is 5% above the converged one, so λ is probably about as much too high. The figure that is given for the states at the Fermi level is the converged one, and not the mesh's. The phonons' own mesh wasn't refined. The phonons were calculated directly at none of the wavevectors that would double the primitive cell, so an instability there could be missed."]}, "run_times": {"this_property": ["r²SCAN single point, 2 runs (10 atoms): 12 s (64 k-points) and 24 s (576 k-points) on 4 vCPUs (Intel Xeon).", "r²SCAN relaxation (10 atoms, 243 k-points, 2 steps): 23 s on 4 vCPUs (Intel Xeon).", "r²SCAN DFPT electron–phonon coupling with its ground state, Boltzmann resistivity and Eliashberg equations (10 atoms, 243 k-points, 9-point q-mesh, 4,608-point fine k- and q-mesh): 30 min on 60 vCPUs (Intel Xeon).", "Together these used 30 vCPU-hours."]}}